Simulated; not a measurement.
{"formula": "CoPd6Cu", "space_group": "P4/mmm", "property": "optical response and colour of a metal", "method": {"name": "r²SCAN", "program": "dft", "known_error": "In our tests on 21 metals, its reflectance near 633 nm missed the measured one by 4 percentage points in the median, but by 19 to 28 in copper, TiN and AuAl₂, and in an earlier test by 38 in VN."}, "notes": ["The spectrum is that of independent particles, without local fields or spin–orbit coupling. The free electrons' damping isn't calculated, but taken as 0.1 eV. The transitions between bands are smeared by 0.1 eV, and their lifetimes, which would smooth peaks and dips, are left out.", "A reflectance is a flat surface's at normal incidence, and the colour is that of its mirror reflection in daylight. They and ε are means over polarisations. The film is free-standing and has that mean ε, and the sunlight is AM1.5G. The sphere is far smaller than the wavelength, and a value for a range is a mean over photon energy.", "These are the figures of the magnetic order that is given, and can change much with that order. The plasma energy and colour can be far off if the moments are false.", "The lowest plasmon is taken as the first energy at which ε₁ rises through zero with an ε₂ under 2, or under 5 if that zero is sharp. The strongest peak of energy loss can lie far higher.", "The remaining notes are on the crystal's structure and ground state.", "r²SCAN puts the magnetic metals Cr, Fe and Co too low in energy beside many of their compounds, so one that has been made can seem unstable, most of all where that element is among its competing phases.", "r²SCAN can give a metal moments that are too large, or that the real one lacks, and can choose the wrong order."], "caution": "The crystal's structure or ground state is in some doubt; see the notes after the results.", "values": {"unscreened_plasma_energy_of_free_electrons_eV": 6.05, "least_unscreened_plasma_energy_over_polarisations_eV": 5.65, "polarisation_of_plasmon_and_onset": "none, as they are those of the mean ε", "lowest_plasmon_eV": 7.7, "interband_onset_eV": null, "reflectance_percent": {"450 nm": 64, "550 nm": 69, "633 nm": 71, "650 nm": 71}, "permittivity_at_633_nm": {"ε1": -15, "ε2": 21}, "interband_ε2": {"0.5 eV": 64, "0.75 eV": 44, "1 eV": 45, "1.25 eV": 41, "1.5 eV": 33, "2 eV": 20, "3 eV": 10, "5 eV": 5.2}, "plasmonic_quality_−ε1/ε2_at_633_nm": 0.74, "colour_CIELAB": {"L*": 86, "a*": 1, "b*": 3, "C*": 3}, "sunlight_absorbed_by_an_opaque_piece_percent": 28, "daylight_through_a_10_nm_film_percent": 22, "width_of_hyperbolic_range_eV": 0.0, "absorption_of_a_small_sphere_in_water_um2_per_um3": {"400 to 700 nm": 15, "700 to 1350 nm": 3.2}, "mean_interband_ε2_from_800_to_2500_nm": 44}, "structure": {"cell": {"a": 3.831, "c": 7.741}, "sites": [["Co", "1a", 0, 0, 0], ["Pd", "1c", 0.5, 0.5, 0], ["Pd", "1d", 0.5, 0.5, 0.5], ["Pd", "4i", 0, 0.5, 0.2487], ["Cu", "1b", 0, 0, 0.5]], "relaxed_in": "r²SCAN", "starting_structure": "a calculated one from the Alexandria database"}, "ground_state": {"method": "r²SCAN", "program": "dft", "energy_above_hull_meV_per_atom": 24, "magnetic_order": "ferromagnetic", "kind_of_order_is_decided_in_this_method": false}, "notes_on_the_results": {"notes": ["The free electrons' plasma energy is 6.05 eV (6.2 across c and 5.6 along c). With the transitions between bands, the lowest plasmon lies at 7.70 eV, where the mean ε₁ rises through zero and ε₂, with the free electrons' part, is 1.9. By axis, the lowest plasmons are: 7.72 eV across c and 7.68 eV along c.", "The mean ε₂ of the transitions between bands is already over 1 at 0.3 eV, the lowest energy that is looked at, so no onset is given. A clear window, in which it stays under 1 just above the plasmon, is looked for only where the plasmon lies under 5 eV.", "The absorption of a small sphere of it in water has no strong, clear peak between 0.5 and 5 eV, but rises to 98 μm² per μm³ by 5 eV. The sphere's plasmon needs ε₁ near −3.5 and a small ε₂.", "The remaining notes are on the crystal's structure and ground state.", "The magnetic order is undecided, since the lowest states are too close to rank with confidence."]}, "run_times": {"this_property": ["r²SCAN single point with independent-particle optics (8 atoms, 784 k-points, 196-point k-mesh for the optics, 147 bands, k·p interpolation between the k-points, spin-polarised): 2.6 min on 4 vCPUs (AMD EPYC)."]}}